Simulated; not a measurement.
{"formula": "AlV2O4", "space_group": "I4_1/amd", "property": "surface energy and work function", "of": {"face": "(0 0 1)", "terminations": ["Al, with V2O4 at 1.02 Å beneath it as cut", "V2O4, with Al at 1.03 Å beneath it as cut"]}, "method": {"name": "r²SCAN on a slab", "program": "dft", "known_error": "In our r²SCAN tests on four faces of Fe and Ni, work functions were 0.25 to 1.0 eV too low, and Fe's mean surface energy matched measurement; other magnets' are untested."}, "notes": ["The slab was started in the crystal's magnetic order, and no other was tried at the face.", "The surface stress is rough: in our test on one face of a metal, it went from 0.8 to 1.9 N/m with the mesh and the thickness.", "The moments are sizes, for each element's outermost atoms, however deep those lie. Each is within a sphere whose radius is about 0.4 of its atom's shortest bond, so a change in that bond at the face changes the value by that alone.", "The cut breaks 11.7 V–O (2.05 Å) and 5.9 Al–O (1.78 Å) bonds per nm², for the two new faces together.", "The slab's two sides differ, so its energy and stress are their means, and any pair of numbers is in the order of the terminations.", "In r²SCAN+U (U = 1 eV on V) the crystal is a metal. Here it's relaxed and cut without the U, since our slabs can't be started from the orbitals that it fills with one. The slab's d or f electrons may still have settled in other orbitals than the crystal's, which isn't checked directly.", "The slab's atoms weren't shaken in DFT, so any distortion that orders the orbitals at the face may have been missed. In our tests with a U on six faces whose ions have a choice of orbitals, shaking lowered two surface energies, by 12 and 23%.", "The slab is bare and stoichiometric. A learned potential (PET-OMat) chose its cut and starting positions, from which r²SCAN relaxed it, with its middle held. A reconstruction may have been missed, and no other thickness was tried.", "The remaining notes are on the crystal's structure and ground state.", "Without a U, r²SCAN can turn an insulating oxide or halide with moments into a metal.", "r²SCAN can give a metal moments that are too large, or that the real one lacks, and can choose the wrong order."], "caution": "The crystal's structure or ground state is in some doubt; see the notes after the results.", "values": {"mean_surface_energy_J_per_m2": 1.96, "work_function_eV": [4.9, 3.7], "mean_tensile_surface_stress_averaged_over_directions_N_per_m": 1.3, "outer_atoms_move_out_from_slab_middle_A": [{"Al": 0.11}, {"O": -0.08, "V": -0.14}], "moment_within_spheres_of_topmost_atoms_μB": [{"V": {"least": 1.45, "greatest": 1.78}}, {"V": 1.39}], "their_moment_within_spheres_in_the_crystal_μB": [{"V": 1.77}, {"V": 1.77}]}, "structure": {"origin_choice": 2, "cell": {"a": 5.847, "c": 8.2}, "sites": [["Al", "4a", 0, 0.75, 0.125], ["V", "8d", 0, 0, 0.5], ["O", "16h", 0, -0.0014, 0.2496]], "relaxed_in": "r²SCAN", "starting_structure": "a calculated one from the Materials Project", "slab": {"atoms": 42, "thickness_A": 12.3, "surface_cell": {"a": 5.85, "b": 5.85, "gamma": 89.1}}}, "ground_state": {"method": "r²SCAN", "program": "dft", "energy_above_hull_meV_per_atom": 0, "magnetic_order": "antiferromagnetic"}, "notes_on_the_results": {"notes": ["Another cut of this face gives 2.0 J/m².", "Another cut of this face gives 1.94 J/m².", "The remaining notes are on the crystal's structure and ground state.", "The crystal's structure is within 0.1 Å of space group Fd-3m.", "In its magnetic order, a distortion strains the crystal by up to 0.8%, which is averaged out in the structure that is given."]}, "run_times": {"this_property": ["The learned potential PET-OMat, first guess at the structure, which DFT may not use (14 atoms): 10 s on 4 vCPUs (AMD EPYC).", "The learned potential PET-OMat, screening and relaxations of candidate slabs, 4 runs: from 1.7 min (at most 96 atoms, 1 face) to 4.2 min (at most 96 atoms, 12 faces) on 16 vCPUs, summing to 10 min.", "r²SCAN relaxation in a fixed cell, with its SCF unconverged, 2 runs (spin-polarised, cell with vacuum): 24 min (84 atoms, 25 k-points) and 28 min (42 atoms, 49 k-points, 1 step) on 16 vCPUs (AMD EPYC).", "r²SCAN relaxation in a fixed cell, 2 runs (spin-polarised, cell with vacuum): 26 min (42 atoms, 49 k-points, 13 steps) and 2.8 h (84 atoms, 25 k-points, 11 steps) on 32 vCPUs (AMD EPYC).", "r²SCAN relaxation in a fixed cell, 5 runs (spin-polarised, cell with vacuum): from 10 min (42 atoms, 49 k-points, 10 steps) to 63 min (84 atoms, 25 k-points, 6 steps) on 16 vCPUs, summing to 2.8 h.", "r²SCAN single point, 13 runs (spin-polarised): from 69 s (14 atoms, 1,400 k-points) to 57 min (84 atoms, 49 k-points, cell with vacuum) on 16 vCPUs, summing to 2.6 h.", "r²SCAN single point with band energies (84 atoms, 49 k-points, bands at 16 k-points, spin-polarised, cell with vacuum): 52 min on 16 vCPUs (Intel Xeon).", "Together these used 220 vCPU-hours.", "These runs were for 7 cuts of its faces together."]}}